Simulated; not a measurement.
{"property": "how strain changes a point defect's energies", "host": "fcc Ag", "formula": "Ag", "defect": "a vacancy of Ag", "symbol": "v_Ag", "method": "Plane-wave PAW DFT, in a supercell of 108 sites with 6×6×6 k-points, Methfessel–Paxton smearing of 0.2 eV and the defect's own symmetry, at 0 K and without vibrations, dispersion or spin–orbit coupling. It started on that site and was rattled and relaxed, and no other site was searched. PBEsol relaxed the atoms to 0.005 eV/Å without strain, and to 0.01 at each strain of the series. r²SCAN and RPBE each moved the atoms again, without strain. Each method has its own lattice and elastic constants, and its cutoff's middle is 390 eV in PBEsol, 450 eV in r²SCAN and 390 eV in RPBE. Each relaxed cell was searched for lower electronic states of that symmetry. A strained one starts from the unstrained structure and magnetic order, so another form may come lower under strain. Dipoles come from the stress less the perfect supercell's, averaged over the defect's own symmetry.", "known_error": "On about 4×4×4 k-points the main method (PBEsol, or RPBE in Fe, Co and Ni) missed 63 measured volumes of solutes and vacancies in elemental metals by just over 25% of their mean size on average, with every clear sign right, which narrowly fails a mark that was set beforehand. It was worst in iron and for both vacancies that were checked, whose contractions came out about twice the measured ones. No compound was checked. The series' departures from straight lines depend on the k-mesh, and are unsure.", "definitions": "Strain and stress are positive in tension. The conventional cell's a lies along x and its b in the plane of x and y, and tensors are listed as xx, yy, zz, yz, xz and xy. The elastic dipole is minus the formation energy's slope in the strain, with the atoms' chemical potentials fixed. The relaxation volume is that energy's slope in the pressure, where 1 Å³ is 6.24 meV/GPa. It's the crystal's change of volume at a fixed number of sites. An atom's listed neighbours are only its nearest, and may leave out bonds that are over about a tenth longer. So these volumes and the series leave out the new site that a vacancy's atom may take elsewhere, which its formation volume and enthalpy would include. Under biaxial strain the crystal is a film on the named plane with a free face, and under uniaxial stress a bar along the named direction with free sides, both by linear elasticity.", "notes": ["In this host even 6×6×6 k-points leave a solute's relaxation volume somewhat uncertain. "], "host_crystal": {"space_group": "Fm-3m", "a_b_c_Å": {"PBEsol": [4.054, 4.054, 4.054], "r²SCAN": [4.105, 4.105, 4.105], "RPBE": [4.211, 4.211, 4.211]}, "volume_per_atom_Å3": {"PBEsol": 16.65, "r²SCAN": 17.29, "RPBE": 18.67}, "bulk_modulus_GPa": {"PBEsol": 119, "r²SCAN": 103, "RPBE": 74}, "elastic_constants_in_PBEsol_GPa": {"C11": 144, "C12": 106, "C44": 53}}, "structure_in_PBEsol": {"point_group_within_0.04_Å": "m-3m", "in_words": "A site of Ag, which in the perfect crystal has 12 neighbours at a mean 2.87 Å, is empty, with 12 Ag at 2.83 Å from its middle.", "nearest_atoms_Å": ["Ag -2.00 2.00 0.00", "Ag -2.00 0.00 2.00", "Ag 0.00 2.00 2.00", "Ag 2.00 -2.00 0.00", "Ag -2.00 0.00 -2.00", "Ag 0.00 2.00 -2.00", "Ag 2.00 2.00 0.00", "Ag 2.00 0.00 -2.00", "Ag -2.00 -2.00 0.00", "Ag 2.00 0.00 2.00", "Ag 0.00 -2.00 -2.00", "Ag 0.00 -2.00 2.00"]}, "elastic_dipole_eV": {"PBEsol": [-3.9, -3.9, -3.9, 0.0, 0.0, 0.0], "r²SCAN": [-3.6, -3.6, -3.6, 0.0, 0.0, 0.0], "RPBE": [-2.4, -2.4, -2.4, 0.0, 0.0, 0.0]}, "relaxation_volume_Å3": {"PBEsol": -5.2, "r²SCAN": -5.6, "RPBE": -5.1}, "slopes_of_the_formation_energy": {"meV_per_%_of_biaxial_strain": {"(1 1 1)": {"PBEsol": 43, "r²SCAN": 39, "RPBE": 27}}, "meV_per_%_of_strain_under_uniaxial_stress": {"[1 0 0]": {"PBEsol": 6, "r²SCAN": 5, "RPBE": 4}}}, "agreement_of_the_methods": "Each of the defect's volumes and slopes has 3 methods. Of the 2 that aren't close to zero, they agree on every sign, and their range is a median 22% of the largest size.", "series_in_PBEsol": {"hydrostatic_pressure": {"volume_change_%": [-1.5, 0.0, 1.5], "pressure_GPa": [1.87, 0.0, -1.7], "defect": {"change_in_formation_energy_meV": [-62, 0, 54], "mean_distance_from_an_empty_site_of_Ag_to_its_neighbours_Å": [2.813, 2.829, 2.845]}}, "biaxial_strain_on_(1 1 1)": {"strain_%": [-2.0, -1.0, 0.0, 1.0, 2.0], "stress_GPa": [-4.72, -2.18, 0.0, 1.84, 3.35], "volume_change_per_unit_strain": 1.12, "defect": {"change_in_formation_energy_meV": [-104, -46, 0, 42, 80], "mean_distance_from_an_empty_site_of_Ag_to_its_neighbours_Å": [2.802, 2.815, 2.829, 2.843, 2.856]}}, "uniaxial_stress_along_[1 0 0]": {"strain_%": [-1.0, 0.0, 1.0], "stress_GPa": [-0.51, 0.0, 0.56], "volume_change_per_unit_strain": 0.15, "defect": {"change_in_formation_energy_meV": [-7, 0, 5], "mean_distance_from_an_empty_site_of_Ag_to_its_neighbours_Å": [2.827, 2.829, 2.831]}}}, "run_times": ["PBEsol relaxation, in the DFT code (107 atoms): 46 s on 16 vCPUs (AMD EPYC).", "PBEsol relaxation and search for lower states of the perfect supercell, in the DFT code (108 atoms): 148 s on 16 vCPUs (AMD EPYC).", "PBEsol relaxation and search for lower states, in the DFT code (107 atoms): 289 s on 16 vCPUs (AMD EPYC).", "PBEsol relaxations and searches for lower states under strain of the perfect supercell, in the DFT code, 2 runs (108 atoms): 435 to 941 s each on 16 vCPUs (AMD EPYC).", "PBEsol relaxations and searches for lower states under strain, in the DFT code, 2 runs (107 atoms): 756 to 834 s each on 16 vCPUs (AMD EPYC).", "PBEsol relaxations and searches for lower states under strain of the perfect supercell, in the DFT code, in which at least one calculation stopped for want of memory (108 atoms): 2,046 s on 16 vCPUs (AMD EPYC).", "PBEsol relaxations and searches for lower states under strain of the perfect supercell, in the DFT code (108 atoms): 1,536 s on 32 vCPUs (Intel Xeon).", "PBEsol relaxations and searches for lower states under strain, in the DFT code, in which at least one calculation stopped for want of memory (107 atoms): 772 s on 16 vCPUs (AMD EPYC).", "PBEsol relaxations and searches for lower states under strain, in the DFT code (107 atoms): 1,570 s on 32 vCPUs (Intel Xeon).", "r²SCAN relaxation and search for lower states of the perfect supercell, in the DFT code (108 atoms): 431 s on 16 vCPUs (AMD EPYC).", "r²SCAN relaxation and search for lower states, in the DFT code (107 atoms): 481 s on 16 vCPUs (AMD EPYC).", "RPBE relaxation and search for lower states of the perfect supercell, in the DFT code (108 atoms): 187 s on 16 vCPUs (AMD EPYC).", "RPBE relaxation and search for lower states, in the DFT code (107 atoms): 232 s on 16 vCPUs (AMD EPYC)."]}